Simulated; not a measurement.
{"formula": "Nb", "space_group": "Im-3m", "property": "the elastic constants, and the bulk, shear and Young's moduli", "method": {"name": "small strains, starting from the crystal as relaxed in SCAN", "program": "VASP 6.6.1", "run_in": "SCAN", "as_run": ["VASP strained the relaxed crystal, in SCAN."], "in_general": "The cell is strained slightly along each independent direction, its atoms are relaxed, and the elastic constants are read from the stresses, in the ground state's own method and magnetic order. The moduli are Hill's means for a dense polycrystal at 0 K. They say how a perfect crystal gives at first, and nothing of when it yields or breaks. Our DFT code, VASP or ABINIT gives the forces and stresses, and our own scripts fit the constants to them. Outside our DFT code they also relax the atoms, and they correct VASP's stress for its cutoff."}, "notes": ["VASP strained the relaxed crystal, in SCAN."], "caution": "Some of these results are doubtful; see the notes after them.", "values": {"bulk_modulus_in_GPa": 177, "shear_modulus_in_GPa": 17, "Young's_modulus_in_GPa": 49}, "structure": {"cell": {"a": 3.297}, "sites": [["Nb", "2a", 0, 0, 0]], "relaxed_in": "SCAN", "starting_structure": "a measured one from the Crystallography Open Database"}, "notes_on_the_results": {"notes": ["Elastic constants in GPa (atoms relaxed under strains of about 2%): C₁₁ = 254, C₁₂ = 139, C₄₄ = 4.9.", "A polycrystal, by Hill's mean: bulk modulus 177 GPa, shear modulus 16.8 GPa, Young's modulus 48.8 GPa, Poisson's ratio 0.45. The crystal is so anisotropic that the mean is only a rough guide, since Reuss's and Voigt's bounds put the shear modulus between 7.7 and 25.9 GPa."]}, "run_times": {"this_calculation": ["The learned potential PET-OMat, finite-difference Hessian to precondition DFT's relaxation, 2 runs (1 atom): 1 s each on 4 vCPUs (AMD EPYC).", "VASP, SCAN relaxation in a fixed cell for the elastic constants, 2 runs (1 atom, 29×29×29 k-mesh, 1 step): 8.8 to 9.2 min each on 4 vCPUs.", "Together these used 72 vCPU-minutes."]}}